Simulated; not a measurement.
{"formula": "Cs3KAs2O5", "space_group": "Cm", "property": "Bader charges", "method": {"name": "r²SCAN, with Bader's analysis of the density", "program": "our DFT code", "known_error": "In our tests on over 100 crystals, our DFT code's and VASP's mean charges of an element differed by 0.01 e in the median, and by about 0.3 e at most, in perchlorates, where our DFT code's match a calculation with all the electrons."}, "notes": ["A Bader charge is not an oxidation state: in a salt it's usually smaller, and in an alloy it also counts how the atoms share the space.", "Our own script averages the atoms' charges, and gives any maximum of the density on a bond between two like atoms of a non-metal or metalloid to those atoms.", "The remaining notes are on the crystal's structure and ground state.", "The gap in r²SCAN is typically 20 to 30% too narrow, by our tests."], "values": {"mean_charges_e": {"Cs": 0.84, "K": 0.87, "As": 1.6, "O": -1.32}, "mean_basin_volumes_Å3": {"Cs": 37.0, "K": 21.8, "As": 23.9, "O": 17.2}}, "structure": {"cell": {"a": 10.761, "b": 6.5, "c": 7.704, "beta": 98.03}, "sites": [["Cs", "2a", 0, 0, 0], ["Cs", "2a", 0.3171, 0, 0.337], ["Cs", "2a", 0.6535, 0, 0.6591], ["K", "2a", 0.3338, 0, 0.837], ["As", "2a", 0.6921, 0, 0.1379], ["As", "2a", 0.9516, 0, 0.5079], ["O", "2a", 0.8, 0, 0.3491], ["O", "4b", 0.2434, 0.29, 0.0292], ["O", "4b", 0.4222, 0.2909, 0.6346]], "relaxed_in": "r²SCAN", "starting_structure": "a calculated one from the Open Quantum Materials Database"}, "ground_state": {"method": "r²SCAN", "program": "our DFT code", "energy_above_hull_meV_per_atom": 57, "magnetic_order": "none"}, "run_times": {"this_property": ["Our DFT code, r²SCAN single point with Bader charges (11 atoms, 144 k-points): 34 s on 4 vCPUs (Intel Xeon)."]}}